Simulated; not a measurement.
{"formula": "CoPdPt2", "space_group": "R-3m", "property": "magnetic ground state among collinear orders", "method": {"name": "r²SCAN", "program": "dft", "known_error": "On metals of V to Ni other than oxides and halides in our tests, it told rightly whether a magnet has a net moment or is an antiferromagnet in 82 of 96, made strong magnets' net moments 14% too large on average, and gave moments to 13 of 22 that have no magnetic order. Its competing phases and elements may have used any of our builds. Put on one zero, their energies agreed within 0.13 meV per atom in nine of ten, but about one magnetic run in fifty ended in another state."}, "notes": ["The moments are spins alone, and a site's is that within a sphere whose radius is about 0.4 of its atom's shortest bond.", "The values with spin–orbit coupling rest on a further run, with no atom moved and the spins started along c. All the others leave it out.", "Moments that are too large can reverse the polarisation's sign, as they do in iron.", "r²SCAN puts the magnetic metals Cr, Fe and Co too low in energy beside many of their compounds, so one that has been made can seem unstable, most of all where that element is among its competing phases.", "In our tests r²SCAN made most magnetic metals' net moments too large, a few by over half. A weak moment can be several times too large, and even a large one may not be real."], "caution": "Some of these results are doubtful; see the notes after them.", "values": {"magnetic_order": "ferromagnetic", "kind_of_order_is_decided_in_this_method": true, "net_moment_μB_per_formula_unit": 3.04, "magnetisation_T": 0.62, "site_moments_μB": {"Co": 2.22, "Pd": 0.31, "Pt": 0.33}, "spin_polarisation_at_fermi_level_percent": -52, "with_spin_orbit": {"sizes_of_spin_moments_μB": {"Co": 2.2, "Pd": 0.31, "Pt": 0.32}, "net_spin_moment_μB_per_formula_unit": 3.01}, "without_it_on_the_same_k_points": {"sizes_of_spin_moments_μB": {"Co": 2.22, "Pd": 0.34, "Pt": 0.34}, "net_spin_moment_μB_per_formula_unit": 3.1}, "list_of_orders": [{"order": "parallel spins", "energy_meV_per_magnetic_atom": 0}, {"order": "spins opposed in none of the Co–Co pairs at 2.72 Å and half at 9.02 Å", "energy_meV_per_magnetic_atom": 10.3}, {"order": "spins opposed in none of the Co–Co pairs at 2.72 Å and all at 9.02 Å", "energy_meV_per_magnetic_atom": 16.6}, {"order": "spins opposed in 1/3 of the Co–Co pairs at 2.72 Å and 5/6 at 9.02 Å", "energy_meV_per_magnetic_atom": 151}]}, "structure": {"cell": {"a": 2.726, "c": 26.656}, "sites": [["Co", "3a", 0, 0, 0], ["Pd", "3b", 0, 0, 0.5], ["Pt", "6c", 0, 0, 0.2554]], "relaxed_in": "r²SCAN", "starting_structure": "a calculated one from the Alexandria database"}, "ground_state": {"method": "r²SCAN", "program": "dft", "energy_above_hull_meV_per_atom": 31}, "notes_on_the_results": {"notes": ["By their coarse meshes of k-points, the list's energies can be several meV off.", "The polarisation is averaged over about 0.1 eV, and is negative since it favours the minority spin.", "The crystal lies 31 meV per atom above another structure of this formula, one built by analogy with a form of CoNiPt₂, in space group P4/mmm.", "This is the lowest state found from nine collinear starts. The list's distances and energies, per Co, are from rougher runs with fewer k-points, on the structure relaxed from parallel spins. With the full k-points, and relaxed only where that promised a gain, the best other state of short period (spins opposed in none of the pairs at 2.72 Å and all at 9.02 Å) lies 16.4 meV per Co higher. An order that turns over less often, as with two layers up and two down, or unevenly, as with one spin in four, lies closer to parallel spins, at +8.9 meV per Co with the full k-points, but isn't counted as the best other state. The list leaves out further states, from +157 up."]}}